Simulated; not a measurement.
{"material": "amorphous Hf₅₃Sc₄₇ oxide", "nominal_atomic_percent": {"Hf": 19.17, "O": 63.83, "Sc": 17.0}, "how_its_cells_were_made": "The learned potential PET-MAD-S 1.6 cooled 6 melts of about 100 atoms (starting temperature 3900 to 4500 K) at 86 to 290 K/ps, with its pressure corrected to DFT's, to 45% of their starting temperature, and then to 300 K in a few ps. VASP, in r²SCAN+rVV10 without spin, then relaxed each glass's atoms and volume at 0 K. Springs kept the hot anions from pairing. So fast a quench leaves more disorder than a real glass has, and the composition may really crystallise or unmix.", "cell": "Number 6 of 6. One cell's values scatter about the glass's.", "atoms_in_the_cell": {"Hf": 19, "O": 65, "Sc": 18}, "structure": {"method": "A learned potential's quench, last relaxed in r²SCAN+rVV10 by our DFT code.", "cubic_cell_side_angstrom": 10.889, "positions_angstrom": {"Hf": [[9.11, 9.05, 3.39], [6.73, 6.04, 5.27], [0.15, 0.38, 2.65], [3.62, 10.44, 1.58], [8.63, 2.61, 2.4], [3.58, 8.04, 6.55], [10.59, 6.34, 8.65], [3.15, 4.87, 8.7], [9.89, 8.21, 0.33], [6.84, 9.34, 5.72], [9.77, 10.38, 8.47], [1.14, 10.2, 5.69], [3.72, 7.28, 3.3], [5.43, 2.53, 10.73], [2.15, 9.24, 9.31], [4.82, 7.52, 10.62], [1.73, 4.68, 2.93], [6.51, 0.35, 3.06], [4.21, 0.39, 5.52]], "O": [[4.98, 9.61, 6.67], [2.25, 2.7, 2.96], [8.23, 4.39, 1.31], [1.59, 4.43, 4.98], [1.43, 2.29, 9.5], [5.08, 1.32, 7.34], [8.85, 6.84, 9.79], [7.42, 1.24, 1.33], [10.43, 2.05, 1.66], [9.23, 1.42, 8.9], [3.85, 6.07, 7.3], [3.87, 1.65, 0.91], [10.86, 6.15, 6.72], [4.44, 0.56, 3.35], [5.38, 3.73, 1.4], [9.63, 4.52, 8.96], [9.17, 3.09, 4.25], [8.71, 9.52, 10.1], [6.28, 0.39, 5.15], [1.76, 8.85, 7.27], [10.16, 9.73, 1.65], [7.07, 9.36, 3.64], [9.71, 8.3, 7.92], [8.55, 5.5, 5.81], [10.8, 2.9, 6.47], [4.11, 3.25, 9.47], [10.55, 6.41, 0.98], [3.31, 8.96, 0.15], [6.09, 0.75, 9.84], [5.35, 7.62, 5.0], [4.05, 2.47, 5.02], [7.86, 2.16, 6.5], [3.98, 8.32, 8.63], [1.28, 5.22, 9.17], [2.4, 0.88, 6.51], [3.49, 6.09, 10.29], [7.28, 7.54, 6.79], [7.45, 10.2, 7.76], [1.65, 4.23, 0.91], [0.77, 7.7, 9.96], [1.72, 0.31, 1.46], [8.48, 7.84, 1.72], [6.18, 8.9, 9.87], [0.48, 10.31, 9.53], [3.03, 9.68, 5.19], [9.6, 7.25, 4.05], [8.9, 0.56, 3.48], [6.98, 3.25, 9.57], [6.36, 6.06, 10.57], [6.54, 2.43, 3.51], [5.68, 10.18, 1.44], [10.66, 4.88, 3.27], [3.32, 0.01, 9.13], [3.2, 9.05, 2.83], [2.2, 6.53, 2.2], [3.89, 4.9, 3.49], [7.19, 5.79, 3.38], [0.19, 9.59, 4.05], [5.66, 4.53, 5.82], [8.81, 9.3, 5.46], [0.64, 1.1, 4.52], [5.01, 7.1, 1.71], [2.76, 3.57, 7.15], [10.49, 0.12, 6.74], [2.84, 6.84, 5.09]], "Sc": [[7.29, 1.62, 8.3], [3.54, 4.9, 5.6], [1.76, 2.26, 0.66], [9.5, 1.51, 5.44], [1.82, 2.51, 5.37], [6.2, 2.61, 5.51], [6.2, 5.48, 1.69], [5.15, 10.23, 8.57], [9.39, 7.4, 6.06], [4.27, 2.77, 2.92], [10.66, 2.85, 8.51], [10.33, 4.58, 5.31], [1.59, 6.14, 0.3], [3.11, 1.81, 8.26], [8.03, 4.88, 10.17], [7.13, 10.44, 0.13], [7.73, 8.19, 8.72], [9.22, 6.0, 2.48]]}}, "density": {"method": "The volume that VASP's r²SCAN+rVV10 gave after the learned potential's quench.", "known_error": "It was 4% from the measured density (root mean square) in 45 oxide glasses and dense films.", "g_per_cm3": 6.74}, "thermal_conductivity": {"method": "Calculated by the harmonic theory of Allen and Feldman, in r²SCAN+rVV10 without spin, by our plane-wave PAW DFT code. That relaxed the cell's atoms again at its volume, to 0.003 eV/Å, and found its force constants by perturbation theory, at 500 eV and Γ. They were interpolated to 4×4×4 wavevectors, with the long-ranged forces of the Born charges. A mode's diffusivity sums its couplings to the others by the heat flux, and we gave that sum's delta function a Gaussian's standard deviation of 1.2 meV, which is four spacings of the lower half of the modes. The modes have Bose–Einstein statistics, and the structure is frozen at every temperature. Anharmonicity, the long free paths of sound waves, any electrons' heat and a film's interfaces are left out.", "known_error": "It usually reads low, and it failed its check on films. For about 55 bulk oxide glasses at room temperature, it gave a median 0.8 of the measured value, and 0.65 to 1.1 for eight in ten. About a quarter of those were measured as diffusivities, which we multiplied by our own heat capacities. For 19 oxide and nitride films the median was 0.8 too, but that range was 0.5 to 1.6, and it predicted the changes between one laboratory's films no better than assuming none. In–Zn and In–Ga–Zn oxides read 0.45 to 0.75, and no oxide of Hf or Zr could be checked. Other temperatures are nearly unchecked, and the cold values can be much lower still, as Si₃N₄'s was at 100 K.", "at_300_k_w_per_m_k": 0.836, "along_x_y_and_z_at_300_k_w_per_m_k": [0.8, 0.854, 0.854], "by_temperature_w_per_m_k": {"100 K": 0.385, "150 K": 0.556, "200 K": 0.683, "250 K": 0.773, "300 K": 0.836, "400 K": 0.913, "500 K": 0.955, "600 K": 0.98}}, "dielectric_response": {"method": "Perturbation theory in r²SCAN+rVV10 by our DFT code, on a shifted 2×2×2 mesh, with the ions' part from the harmonic modes at Γ. One soft mode can dominate that part in a cell.", "known_error": "These weren't themselves checked against measurements. In 356 oxide cells both constants were a median 2% above those of a method in VASP, whose static constant erred by about 25% against measured oxides. That one was 1.6 to 1.8 times too high for five of nine films with much La or Zr, and only 0.4 to 0.6 of the four highest measured constants, those of Nb₂O₅, SrTa₂O₆, LaLuO₃ and a bismuth borate.", "electronic_dielectric_constant": 4.19, "static_dielectric_constant": 21.1, "mean_born_charges_e": {"Hf": 4.85, "O": -2.46, "Sc": 3.77}}, "notes_on_the_results": {"remarks": ["2 of the 6 melts showed Bragg peaks at first, and ended amorphous only when cooled again, faster."]}, "run_times": ["r²SCAN+rVV10 relaxation, perturbation theory with a field and Allen–Feldman sums in our DFT code (102 atoms): 909 s on 16 vCPUs (AMD EPYC)."]}